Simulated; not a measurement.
{"formula": "LiIn2VCl5", "space_group": "Cmc2_1", "property": "band gap", "method": {"name": "HSE06, without phonons or spin–orbit coupling", "program": "dft", "known_error": "In our tests on 44 magnetic insulators of 3d metals, HSE06 missed the measured gap, mostly an edge of absorption, by 0.7 eV on average, and was usually too wide."}, "notes": ["The least direct gap is taken within one spin.", "HSE06 can hold up moments and open a false gap in a compound that is really a metal, as many with one d electron or a mixed valence are.", "HSE06 with spin–orbit coupling isn't set up here for magnets.", "Spin–orbit coupling, which is left out, may change this gap.", "Coordinates of k are in the reciprocal axes of the conventional cell.", "The remaining notes are on the crystal's structure and ground state.", "r²SCAN+U+rVV10 can choose the wrong magnetic order, or give one to a crystal that really has none."], "caution": "The crystal's structure or ground state is in some doubt; see the notes after the results.", "structure": {"cell": {"a": 3.781, "b": 17.667, "c": 13.37}, "sites": [["Li", "4a", 0, 0.0593, 0], ["In", "4a", 0, 0.3684, 0.1398], ["In", "4a", 0, 0.3968, 0.7776], ["V", "4a", 0, 0.2915, 0.4277], ["Cl", "4a", 0, -0.0026, 0.1505], ["Cl", "4a", 0, 0.1507, 0.4508], ["Cl", "4a", 0, 0.1903, 0.0523], ["Cl", "4a", 0, 0.2222, 0.8057], ["Cl", "4a", 0, 0.4344, 0.3986]], "relaxed_in": "r²SCAN+U+rVV10 (U = 1 eV on V)", "starting_structure": "a calculated one from the Alexandria database"}, "values": {"band_gap_eV": 2.19, "gap_type": "between opposite spins", "valence_top_at": "Γ", "conduction_bottom_at": "zone-boundary point k = (0.5, 0.5, 0)", "least_direct_gap_eV": 2.23, "least_direct_gap_at": "zone-boundary point k = (0.5, 0.5, 0)", "band_gap_with_spin_orbit_eV": null, "sizes_of_the_largest_moments_within_atomic_spheres_μB": {"V": 2.52}}, "ground_state": {"method": "r²SCAN+U+rVV10", "program": "dft", "energy_above_hull_meV_per_atom": 41, "band_gap_eV": 1.62, "magnetic_order": "ferromagnetic", "kind_of_order_is_decided_in_this_method": false}, "notes_on_the_results": {"notes": ["The valence top is in the majority spin, and the conduction bottom in the other.", "The remaining notes are on the crystal's structure and ground state.", "The magnetic order is undecided, since the lowest states are too close to rank with confidence.", "The gap depends on the order: in r²SCAN+U+rVV10 and on the same k-points, another state, with opposed spins and no net moment, has a gap that is 0.11 eV wider."]}, "run_times": {"this_property": ["HSE06 single point with band energies (18 atoms, 20 k-points, bands at 3 k-points, spin-polarised): 2.1 min on 16 vCPUs (Intel Xeon)."]}}